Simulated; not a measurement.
{"formula": "Ba3Sr4Ag4", "space_group": "Immm", "property": "electric field gradients and quadrupole couplings", "method": {"name": "r²SCAN", "program": "dft", "known_error": "In our tests on 74 crystals, none a known magnet or with a U, 83 quadrupole couplings lay typically 10% from the measured ones, but small ones can be far off, and in four salts with nearly degenerate d orbitals Fe's Mössbauer splittings were mostly 1.6 to 3 times too large."}, "notes": ["The gradients are for atoms at rest. Vzz is the tensor's principal value of largest size. A coupling is the size of eQVzz/h, for the isotope's tabulated quadrupole moment Q (Stone, IAEA, INDC(NDS)-0833, 2021). A site's number counts its element's sites in the structure's order.", "The gradients are those of the magnetic state, whose order, uneven filling of the orbitals or slight distortion can give a site a gradient or an asymmetry that the structure's symmetry forbids. Where it makes a site's atoms differ, the largest is given. An NQR line leaves out the hyperfine field of that order, which would split it.", "The remaining notes are on the crystal's structure and ground state.", "r²SCAN can give a metal moments that are too large, or that the real one lacks, and can choose the wrong order."], "caution": "Some of these results are doubtful; see the notes after them.", "structure": {"cell": {"a": 4.473, "b": 10.184, "c": 19.076}, "sites": [["Ba", "2a", 0, 0, 0], ["Ba", "4j", 0.5, 0, 0.4001], ["Sr", "8l", 0, 0.3137, 0.3287], ["Ag", "4h", 0, 0.2091, 0.5], ["Ag", "4i", 0, 0, 0.2542]], "relaxed_in": "r²SCAN", "starting_structure": "a calculated one from the Alexandria database"}, "values": {"sites": {"Ba1": {"Vzz_1e21_V_per_m2": -3.49, "asymmetry": 0.19, "Vzz_axis": "along b", "isotope": "137Ba", "quadrupole_coupling_size_MHz": 19.9, "highest_NQR_line_MHz": 10.0}, "Ba2": {"Vzz_1e21_V_per_m2": 3.05, "asymmetry": 0.76, "Vzz_axis": "along b", "isotope": "137Ba", "quadrupole_coupling_size_MHz": 17.4, "highest_NQR_line_MHz": 9.52}, "Sr": {"Vzz_1e21_V_per_m2": 1.81, "asymmetry": 0.43, "isotope": "87Sr", "quadrupole_coupling_size_MHz": 13.3, "highest_NQR_line_MHz": 2.19}, "Ag1": {"Vzz_1e21_V_per_m2": -1.1, "asymmetry": 0.38}, "Ag2": {"Vzz_1e21_V_per_m2": 2.55, "asymmetry": 0.18}}}, "ground_state": {"method": "r²SCAN", "program": "dft", "energy_above_hull_meV_per_atom": 60, "magnetic_order": "ferromagnetic", "kind_of_order_is_decided_in_this_method": false}, "notes_on_the_results": {"notes": ["At Sr, Ag1 and Ag2, a coarser mesh of k-points may change the gradient by up to a quarter, or by 0.04 × 10²¹ V/m² where it is small.", "The remaining notes are on the crystal's structure and ground state.", "The magnetic order is undecided, since no order with opposed spins was tried."]}, "run_times": {"this_property": ["r²SCAN single point with electric field gradients, 2 runs (11 atoms, spin-polarised): 63 s (225 k-points) and 2.5 min (540 k-points) on 16 vCPUs (AMD EPYC)."]}}